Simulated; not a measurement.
{"property": "core-level binding energies and their shifts (XPS)", "surface": "hydroxylated monoclinic ZrO₂(-111), with 4.5 bridging OH per nm²", "species": "HfCp(NMe2)3 ((cyclopentadienyl)tris(dimethylamido)hafnium), adsorbed whole. Its Hf is bonded to 2 O of the surface; 2 of its N are each bonded to 1 Zr of the surface. Within the adsorbate 3 Hf–C bonds opened. Within the slab 1 Zr–O bond opened.", "structure_from": "r²SCAN+rVV10 in our DFT code relaxed it, after a search with a learned potential. It's the lowest structure found in which the adsorbate stays whole, but the search also met a lower product of a reaction. In that functional it lies at -1.81 eV from the clean slab and the free adsorbate.", "series": ["Core levels after adsorption of compounds of Hf on hydroxylated monoclinic ZrO₂(-111), with 4.5 bridging OH per nm², changing the ligands", "Core levels after adsorption of HfCp(NMe2)3 on hydroxylated crystalline oxides, changing the oxide", "Core levels after adsorption of HfCp(NMe2)3 on monoclinic ZrO₂(-111), changing how the surface is ended"], "slab": "The slab was cut from the bulk crystal, with 3 trilayers, of which the lowest is held. Water was split on it, at places that were sought with the learned potential PET-MAD and ranked in r²SCAN+rVV10. Its back has the same ending, which is held too. Here its cell has 35 H, 78 O, 36 Zr, Hf, 11 C and 3 N in all, on 1.33 nm², which makes 0.75 of the added species per nm². Every OH bridges two Zr, whereas half of those on the like face of HfO₂ are terminal, so the two differ in their sites as well as their cation.", "definition": "A binding energy is the energy that takes one electron out of that atom's core shell, with the other electrons relaxed and the nuclei held, as in the main line of an X-ray photoelectron spectrum (XPS). It counts from the clean face's vacuum level, with the substrate's own lines held where they are on the clean face, as spectra are aligned in practice. A measured spectrum counts from the sample's Fermi level, and so lies several eV lower, so it's the distances between the lines here, the substrate's included, that compare with one. A shift is this line less the other, so that a positive one is a higher binding energy. Its initial-state part is the change in the depth of the shell's Kohn–Sham level without a hole, and its final-state part is the rest, which is negative where the hole is better screened. Satellites, multiplets and vibrations are left out.", "method": "Plane-wave PAW DFT in VASP 6.6.1, in r²SCAN, HSE06 and PBEsol, all on that one structure, with a cutoff of 450 eV, real-space projectors, Gaussian smearing of 0.05 eV, the Γ point, and the Coulomb kernel cut off across the vacuum. The PAW files are H, O, Zr_sv, Hf_sv_GW, C and N_GW. Each energy is the difference of two self-consistent total energies, with and without the hole (ΔSCF). The hole is spherical and has no spin, and the rest of the core is frozen. The runs have no spin. The electron leaves the slab. Our own classical correction turns the thin slab, with a hole in every cell, into a thick solid with one hole. It treats the hole as a charge in a layered dielectric (after Komsa and Pasquarello, Phys. Rev. Lett. 110, 095505, 2013), whose permittivity is the slab's own answer to a field in r²SCAN. With a hole the bands' fillings are held, with few or no empty bands, so VASP's warnings of too few bands and of their order are expected. The energy is minimised until a step gains under 3 meV, or for at most 16 steps (twice, if those still gain over 30), in PBEsol from the ground state's orbitals, and then in each other functional from the last one's. That aims at the state which grows out of the ground state, though where the hole pulls an empty level down, electrons can drift into it. Charges are Bader's, from critic2, and count the hole's own. They're only a rough guide to a shift, since a hole makes its atom's basin swell, and the border between two atoms of one element moves easily. So a species' gain of Bader electrons overstates what the hole draws from the slab, most of all where its atom is bonded to the surface. A bond here is a distance within about 0.4 Å of the sum of two covalent radii.", "scale": "The calculation gives only differences, so each functional is made to match one measured line of each element, which no shift depends on: Hf 4f7/2 at 14.2 eV from the Fermi level in hafnium (as given by the X-Ray Data Booklet), with HSE06 made to match r²SCAN on HfCl4 gas instead; N 1s at 405.52 eV in NH3 gas (as given by Jana and Herbert, 2023); C 1s at 290.84 eV in CH4 gas (as given by Wang and Chong, 2025); Zr 3d5/2 at 178.8 eV from the Fermi level in zirconium (as given by the X-Ray Data Booklet), with HSE06 made to match r²SCAN on ZrCl4 gas instead; O 1s at 539.9 eV in H2O gas (as given by Ozaki et al., 2016). ", "known_errors": "Our lab check was on OH, water and small molecules on oxides, half of them on TiO₂. r²SCAN missed 14 measured shifts between two lines of one element in one sample by 0.30 eV on average, or 11% of their mean size (HSE06 by 0.31 eV and PBEsol by 0.29 eV), and by 1.1 at most, and had the right sign in 14 of the 14 of 0.2 eV or more. It missed 4 distances between lines of unlike elements by 0.34 eV on average, or 0.16% (HSE06 by 0.26 eV and PBEsol by 0.53 eV), and by 0.5 at most. That met our own marks. It had no case like this one, with such a species on this sort of substrate, so these values' errors may be larger. A transition metal's own line in a compound is less sure: r²SCAN missed 6 measured shifts of Ti, Cr, Fe and Co between gases by 0.45 eV on average, or 18% (HSE06 by 0.30 eV). The scale of Hf and Zr is set in a metallic crystal, and carries over to other materials less well. On such scales r²SCAN's binding energies of gases were off from measurements by -0.1 to +0.1 eV for Sn, -1.2 to -0.3 eV for Ti, -1.1 to -0.3 eV for Cr, +0.3 to +0.4 eV for Fe and +0.2 to +0.9 eV for Co (at most 0.3%), and no other element was tested. A distance between such a line and another element's has that error too, and shifts between like compounds should be surer. On the molecules by which we chose the PAW files, r²SCAN's shifts differed on average from those of all-electron PySCF, whose whole core relaxes, by 0.04 eV for Hf (2%; 3 molecules; 0.25 eV in the final-state part alone), 0.04 eV for N (1%; 8 molecules; 0.02 eV in the final-state part alone), 0.05 eV for C (1%; 10 molecules; 0.03 eV in the final-state part alone), 0.05 eV for Zr (2%; 4 molecules; 0.05 eV in the final-state part alone) and 0.03 eV for O (2%; 8 molecules; 0.05 eV in the final-state part alone). In tests on a few insulators and semiconductors, a line moved by 0.03 eV on average and 0.16 at most with the holes twice as far apart, at the same coverage (21 holes, in PBEsol); by 0.03 eV on average and 0.10 at most with a thicker slab (9 holes, in PBEsol); by 0.01 eV on average and 0.08 at most with a finer k-mesh (15 holes, in PBEsol); by 0.03 eV on average and 0.13 at most with a cutoff of 600 eV and exact projectors (9 holes, in r²SCAN). Between our thin slabs of one compound, the distance of the substrate's own lines from each other varies by up to about 0.4 eV (0.7 in SrTiO₃). No shift of a surface species from a free molecule was checked against measurements, and such a one also has the error of the face's vacuum level. The lines are for this coverage, and include the field of the species in the other cells. In three PBEsol tests outside metals, a quarter of the coverage moved a line by 0.14 to 0.37 eV, or 14 to 27% of the species' change to the vacuum level. A line also depends on its structure: bonds 0.02 Å shorter moved one molecule's Hf 4f by 0.22 eV.", "doubts_on_the_structure": ["It counts as whole, but has 3 Hf–C bonds stretched by over 18%, and so has gone part of the way to a reaction."], "substrate": {"about": "Its own lines are of a hole on one atom near the clean slab's middle, which is only 5 Å under its outermost atoms, moved by their initial-state shifts to the mean of that element's atoms there.", "binding_energy_eV": {"Zr 3d5/2": {"r²SCAN": 186.1, "HSE06": 186.12, "PBEsol": 185.78}, "O 1s": {"r²SCAN": 534.66, "HSE06": 534.63, "PBEsol": 534.83}}, "standard_deviation_of_those_atoms'_levels_in_r²SCAN_eV": {"Zr": 0.05, "O": 0.22}, "electronic_permittivity_in_the_slab's_middle_in_r²SCAN": 4.9, "change_of_the_vacuum_level_from_the_clean_face's_in_r²SCAN_eV": 0.2}, "lines": [{"line": "Hf 4f7/2", "atom": "Hf1", "which_is": "Hf in HfCp(NMe2)3, bonded to 3 N and 2 C, and to 2 O of the surface", "atoms_like_it_with_itself": 1, "bond_lengths_ang": {"N": [2.11, 2.17, 2.23], "C": [2.58, 2.83], "surface O": [2.09, 2.34]}, "height_over_the_clean_face's_outermost_heavy_atom_ang": 1.5, "binding_energy_eV": {"r²SCAN": 20.65, "HSE06": 20.67, "PBEsol": 20.34}, "shifts": [{"from": "free HfCp(NMe2)3's Hf bonded to 3 N and 5 C", "eV": {"r²SCAN": 0.21, "HSE06": 0.29, "PBEsol": 0.17}, "initial-state_part_in_r²SCAN_eV": 1.24, "final-state_part_in_r²SCAN_eV": -1.03}], "in_r²SCAN": {"bader_charge_without_and_with_the_hole_e": [2.46, 2.42], "species'_gain_of_bader_electrons_with_the_hole": 0.27, "correction_for_the_hole's_images_already_included_eV": 2.8}}, {"line": "N 1s", "atom": "N2", "which_is": "N in HfCp(NMe2)3, bonded to 2 C and Hf, and to Zr of the surface", "atoms_like_it_with_itself": 2, "bond_lengths_ang": {"C": [1.48, 1.48], "Hf": [2.23], "surface Zr": [2.43]}, "height_over_the_clean_face's_outermost_heavy_atom_ang": 1.1, "binding_energy_eV": {"r²SCAN": 402.51, "HSE06": 402.59, "PBEsol": 402.69}, "shifts": [{"from": "free HfCp(NMe2)3's N bonded to 2 C and Hf (the mean of 3 such atoms, at 402.88 eV in r²SCAN, which lie from 402.71 to 402.98)", "eV": {"r²SCAN": -0.37, "HSE06": -0.28, "PBEsol": -0.39}, "initial-state_part_in_r²SCAN_eV": 0.77, "final-state_part_in_r²SCAN_eV": -1.14}], "in_r²SCAN": {"bader_charge_without_and_with_the_hole_e": [-1.27, -1.2], "species'_gain_of_bader_electrons_with_the_hole": 0.19, "correction_for_the_hole's_images_already_included_eV": 2.71}}, {"line": "C 1s", "atom": "C3", "which_is": "C in HfCp(NMe2)3, bonded to 3 H and N", "atoms_like_it_with_itself": 6, "bond_lengths_ang": {"H": [1.09, 1.09, 1.09], "N": [1.47]}, "height_over_the_clean_face's_outermost_heavy_atom_ang": 1.3, "binding_energy_eV": {"r²SCAN": 289.63, "HSE06": 289.65, "PBEsol": 289.59}, "shifts": [{"from": "free HfCp(NMe2)3's C bonded to 3 H and N", "eV": {"r²SCAN": -1.12, "HSE06": -1.11, "PBEsol": -1.14}, "initial-state_part_in_r²SCAN_eV": 0.13, "final-state_part_in_r²SCAN_eV": -1.25}], "in_r²SCAN": {"bader_charge_without_and_with_the_hole_e": [0.28, -0.82], "species'_gain_of_bader_electrons_with_the_hole": 0.14, "range_of_the_like_atoms'_initial-state_shifts_from_this_one_eV": [-0.24, 0.25], "correction_for_the_hole's_images_already_included_eV": 2.71}}, {"line": "N 1s", "atom": "N4", "which_is": "N in HfCp(NMe2)3, bonded to 2 C and Hf", "atoms_like_it_with_itself": 1, "bond_lengths_ang": {"C": [1.45, 1.45], "Hf": [2.11]}, "height_over_the_clean_face's_outermost_heavy_atom_ang": 3.4, "binding_energy_eV": {"r²SCAN": 401.85, "HSE06": 401.89, "PBEsol": 402.07}, "shifts": [{"from": "free HfCp(NMe2)3's N bonded to 2 C and Hf (the mean of 3 such atoms, at 402.88 eV in r²SCAN, which lie from 402.71 to 402.98)", "eV": {"r²SCAN": -1.03, "HSE06": -0.98, "PBEsol": -1.01}, "initial-state_part_in_r²SCAN_eV": -0.12, "final-state_part_in_r²SCAN_eV": -0.91}], "in_r²SCAN": {"bader_charge_without_and_with_the_hole_e": [-1.28, -1.2], "species'_gain_of_bader_electrons_with_the_hole": 0.19, "correction_for_the_hole's_images_already_included_eV": 2.95}}, {"line": "C 1s", "atom": "C5", "which_is": "C in HfCp(NMe2)3, bonded to H, 2 C and Hf", "atoms_like_it_with_itself": 2, "bond_lengths_ang": {"H": [1.08], "C": [1.42, 1.43], "Hf": [2.58]}, "height_over_the_clean_face's_outermost_heavy_atom_ang": 3.1, "binding_energy_eV": {"r²SCAN": 288.32, "HSE06": 288.35, "PBEsol": 288.45}, "shifts": [{"from": "free HfCp(NMe2)3's C bonded to H, 2 C and Hf", "eV": {"r²SCAN": -1.63, "HSE06": -1.7, "PBEsol": -1.56}, "initial-state_part_in_r²SCAN_eV": -0.66, "final-state_part_in_r²SCAN_eV": -0.97}], "in_r²SCAN": {"bader_charge_without_and_with_the_hole_e": [-0.17, -1.29], "species'_gain_of_bader_electrons_with_the_hole": 0.15, "correction_for_the_hole's_images_already_included_eV": 2.88}}, {"line": "C 1s", "atom": "C6", "which_is": "C in HfCp(NMe2)3, bonded to H and 2 C", "atoms_like_it_with_itself": 3, "bond_lengths_ang": {"H": [1.08], "C": [1.4, 1.42]}, "height_over_the_clean_face's_outermost_heavy_atom_ang": 2.5, "binding_energy_eV": {"r²SCAN": 288.24, "HSE06": 288.27, "PBEsol": 288.35}, "shifts": [{"from": "free HfCp(NMe2)3's C bonded to H, 2 C and Hf", "eV": {"r²SCAN": -1.68, "HSE06": -1.75, "PBEsol": -1.62}, "initial-state_part_in_r²SCAN_eV": -0.62, "final-state_part_in_r²SCAN_eV": -1.06}], "in_r²SCAN": {"bader_charge_without_and_with_the_hole_e": [-0.15, -1.26], "species'_gain_of_bader_electrons_with_the_hole": 0.14, "range_of_the_like_atoms'_initial-state_shifts_from_this_one_eV": [-0.05, 0.07], "correction_for_the_hole's_images_already_included_eV": 2.85}}, {"line": "Zr 3d5/2", "atom": "Zr7", "which_is": "surface Zr bonded to 6 O, and to N of the species", "atoms_like_it_with_itself": 2, "bond_lengths_ang": {"O": [2.08, 2.09, 2.1, 2.2, 2.2, 2.29], "species N": [2.54]}, "height_over_the_clean_face's_outermost_heavy_atom_ang": -1.5, "doubt": "Its energy was slow to settle, probably as electrons drifted into a level that the hole pulls down. So every functional's value may include some or all of that transfer, and a measured line may be split, or lie higher. ", "binding_energy_eV": {"r²SCAN": 186.06, "HSE06": 186.12, "PBEsol": 185.74}, "shifts": [{"from": "the substrate's own line", "eV": {"r²SCAN": -0.04, "HSE06": 0.0, "PBEsol": -0.04}, "initial-state_part_in_r²SCAN_eV": 0.01, "final-state_part_in_r²SCAN_eV": -0.05}], "in_r²SCAN": {"bader_charge_without_and_with_the_hole_e": [2.64, 2.66], "range_of_the_like_atoms'_initial-state_shifts_from_this_one_eV": [0.0, 0.21], "correction_for_the_hole's_images_already_included_eV": 2.5}}, {"line": "O 1s", "atom": "O8", "which_is": "surface O bonded to 3 Zr, and to Hf of the species", "atoms_like_it_with_itself": 1, "bond_lengths_ang": {"Zr": [2.2, 2.24, 2.32], "species Hf": [2.34]}, "height_over_the_clean_face's_outermost_heavy_atom_ang": -0.8, "binding_energy_eV": {"r²SCAN": 534.43, "HSE06": 534.44, "PBEsol": 534.6}, "shifts": [{"from": "the substrate's own line", "eV": {"r²SCAN": -0.23, "HSE06": -0.19, "PBEsol": -0.23}, "initial-state_part_in_r²SCAN_eV": -0.1, "final-state_part_in_r²SCAN_eV": -0.13}], "in_r²SCAN": {"bader_charge_without_and_with_the_hole_e": [-1.36, -0.84], "correction_for_the_hole's_images_already_included_eV": 2.54}}, {"line": "O 1s", "atom": "O9", "which_is": "surface O bonded to H and Zr, and to Hf of the species", "atoms_like_it_with_itself": 1, "bond_lengths_ang": {"H": [0.98], "Zr": [2.11], "species Hf": [2.09]}, "height_over_the_clean_face's_outermost_heavy_atom_ang": 0.4, "binding_energy_eV": {"r²SCAN": 536.0, "HSE06": 535.98, "PBEsol": 536.03}, "shifts": [{"from": "the substrate's own line", "eV": {"r²SCAN": 1.34, "HSE06": 1.35, "PBEsol": 1.2}, "initial-state_part_in_r²SCAN_eV": 0.59, "final-state_part_in_r²SCAN_eV": 0.75}], "in_r²SCAN": {"bader_charge_without_and_with_the_hole_e": [-1.37, -0.87], "correction_for_the_hole's_images_already_included_eV": 2.67}}], "agreement_of_the_functionals": {"shifts_whose_sign_they_agree_on": 8, "shifts_whose_sign_they_disagree_on": 0, "other_shifts_within_0.1_eV_of_zero_in_one_or_more": 1, "their_mean_span": "0.09 eV, or 11% of the shifts' mean size"}, "clean_face's_top_atoms'_binding_energies_in_r²SCAN_eV": ["O bonded to H and 2 Zr, 0.0 Å deep: 535.68", "O bonded to H and 2 Zr, 0.3 Å deep: 536.22", "Zr bonded to 7 O, 1.2 Å deep: 186.55", "O bonded to 3 Zr, 1.2 Å deep: 534.07", "Zr bonded to 6 O, 1.7 Å deep: 185.88", "O bonded to 4 Zr, 2.6 Å deep: 534.58", "Zr bonded to 7 O, 2.0 Å deep: 186.24", "O bonded to 3 Zr, 1.8 Å deep: 534.34", "O bonded to 3 Zr, 2.8 Å deep: 534.17"], "structure": {"about": "In Å, with z along the outward normal. The atoms with lines are numbered, and the rest of the species and the slab's nearest atoms follow.", "cell_ang": [[11.97, 0.0, 0.0], [-4.981, 11.115, 0.0], [0.0, 0.0, 26.0]], "atoms": ["Hf1 0.00 0.00 0.00", "N2 0.67 2.10 -0.36", "C3 2.38 -1.82 -0.17", "N4 0.93 0.18 1.89", "C5 -1.77 -1.01 1.57", "C6 -2.87 -1.68 0.96", "Zr7 0.87 -1.95 -2.97", "O8 0.41 0.09 -2.30", "O9 -1.75 0.35 -1.09", "C -3.46 0.50 1.26", "C -3.89 -0.75 0.75", "C -2.17 0.34 1.78", "H -4.03 1.42 1.25", "H -4.87 -0.95 0.32", "H -2.93 -2.74 0.77", "H -0.98 -1.52 2.10", "H -1.62 1.09 2.34", "C 1.88 2.67 0.29", "C -0.47 2.98 -0.05", "H 2.41 3.36 -0.38", "H 1.61 3.24 1.18", "H 2.56 1.88 0.61", "H -0.78 2.90 1.00", "H -0.22 4.03 -0.24", "H -1.34 2.74 -0.66", "N 0.93 -1.91 -0.43", "C 0.42 -3.15 0.15", "H 2.77 -0.90 -0.61", "H 2.62 -1.83 0.89", "H 2.89 -2.67 -0.62", "H 0.59 -3.22 1.23", "H -0.64 -3.27 -0.05", "H 0.95 -4.02 -0.30", "C 1.32 -0.93 2.75", "C 0.84 1.33 2.77", "H 0.64 -1.02 3.61", "H 1.31 -1.89 2.23", "H 2.33 -0.79 3.15", "H 0.39 2.19 2.30", "H 1.83 1.63 3.14", "H 0.24 1.09 3.66", "H -2.60 0.35 -0.60", "H -2.92 -2.15 -1.13", "H 4.66 -1.33 -1.12", "O -0.42 -3.52 -2.51", "O 2.86 -1.36 -3.21", "O 0.85 -2.33 -5.04", "Zr -1.70 0.49 -3.19", "H 3.64 1.58 -1.21", "O 2.11 -3.75 -2.70", "Zr 1.34 2.08 -2.69", "O -1.20 -1.45 -3.80", "O 3.10 1.04 -1.80", "O 0.28 3.93 -2.50", "O 2.80 3.66 -2.73", "O 5.06 -2.11 -1.53", "H -1.88 -5.07 -1.13", "H 2.81 -5.67 -1.29", "O -3.33 -2.66 -1.85", "O 2.31 -6.33 -1.78", "O -0.42 2.03 -3.99", "O -3.67 -0.09 -2.96", "Zr 0.57 -5.40 -2.77", "O -2.79 2.33 -3.10", "Zr 4.04 -3.16 -3.24"]}, "run_times": ["the ground state of a slab in VASP, in PBEsol and then r²SCAN and then HSE06, with its answer to a field (164 atoms): 4,626 s on 16 vCPUs (Intel Xeon).", "a core hole of a slab in VASP, in PBEsol and then r²SCAN and then HSE06, 9 runs (164 atoms): 2,367 to 3,074 s each on 16 vCPUs (AMD EPYC, Intel Xeon)."]}